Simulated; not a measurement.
{"fragment": "HCOO", "formula": "CHO2", "covered_by": "CH2CHCH2*, 3 in the cell, or 2.7 a nm²", "face": "Mo(110)", "about": "Part of a network of reactions for the thermal atomic layer deposition of Mo on itself. The slab was cut from the crystal at rev-vdW-DF2's lattice (a = 3.149 Å), and is 6.7 Å thick, with its lowest 50% of atoms held. In rev-vdW-DF2's tests of this slab with Cl, CO and an adatom, a finer k-mesh than the energies' moved an energy of adsorption by up to 0.03 eV (1.5%), a wider cell (where the site was the same) by 0.02 eV (0.8%), and more held layers by 0.02 eV (0.9%), where the percentages are of those energies' mean size. ", "method": "Plane-wave PAW DFT in our DFT code. rev-vdW-DF2 made the structures and vibrations, from starts that learned potentials proposed, and r²SCAN+rVV10, optB88-vdW and RPBE are single points on those structures. optB88-vdW is close kin to rev-vdW-DF2, so their agreement shows little. RPBE has no dispersion, so it binds large fragments too weakly, to the slab and to each other. A star marks what is adsorbed. Energies are electronic, with no zero-point energy unless they say so. PET-MAD ran with D3 dispersion. The slab is Mo64, with its lowest 32 atoms held, in a cell of 1.12 nm² by 22.5 Å, with a dipole correction. Its k-mesh is 2×2 shifted for structures and 3×3 for energies, which are extrapolated from a Gaussian smearing of 0.2 eV. Each energy had a search for lower electronic states. rev-vdW-DF2's also tested for a magnet, and the other methods have spin only where it found one. In a bond or a structure the slab's atoms are marked (s) and the layer's (l), and z is from the slab's highest atom under the layer alone. Atoms count as bonded within 1.22 times the sum of their covalent radii plus 0.1 Å, and hollows of different stacking aren't told apart. Wavenumbers are with the slab held still, so by the reduced mass the stretch of a bond to one of its atoms is too low, by up to about half where that atom is much the lighter. The layer is held still too, so the stretch of a heavy atom's bond to one of its light atoms can be several times too low. The layer's copies are spectators, and whatever the equation names is added to them. Every structure has that same count, which stay whole on the slab but are arranged anew, and its energy is taken against the layer alone, as its own search arranged it, which needn't be the lowest way. What is added can squeeze the spectators into the rest of a small cell, which can cost more than on a wide face at this coverage. Only a metal atom that is added, bare or in a complex, may bond to spectators, and not if one of its ligands is their like. Any other bond to one counts as another species, and so as another step. Whether such a layer would form, or last at a process's temperature, isn't tested here.", "the_layer_alone_in_rev-vdW-DF2": {"copies_by_their_bonds": {"C to 1 Mo; C to 2 Mo; C to 3 Mo; H to 1 Mo (×2)": 2, "C to 1 Mo; C to 3 Mo (×2); H to 1 Mo (×2)": 1}}, "known_errors": ["Against 9 binding energies of H, O and small molecules on Ru, Rh and Ir, derived from measurements, the mean absolute error was 0.33 eV (29% of the mean size) in rev-vdW-DF2, 0.49 (43%) in r²SCAN+rVV10, 0.33 (29%) in optB88-vdW and 0.29 (25%) in RPBE. In rev-vdW-DF2, all of them were too strong. RPBE's error is mostly that of NH₃ and two alkanes, which it binds too weakly or not at all. In rev-vdW-DF2, 7 differences between them of over 0.2 eV (0.61 on average) were 25% off, and 100% had the right sign. So rev-vdW-DF2 missed our pass mark (0.2 eV and 25%, with differences under 50% off and 85% right in sign). Trends between faces are barely tested. No measured case had a halogen, a precursor or a large ligand, or was on Mo or a compound.", "That check is of clean faces. Among spectators only two values were checked, water's binding among O on Ru and CO's barrier to burning among O on Rh (with 0.44 of a layer, against the measured 0.5), and the mean absolute error was 0.18 eV (20% of the mean size) in rev-vdW-DF2, 0.33 (37%) in r²SCAN+rVV10, 0.18 (21%) in optB88-vdW and 0.27 (30%) in RPBE. These are too few for a pass.", "A lower arrangement may exist. A fragment that is no step's reactant has seldom had such a start.", "Of 161 random states and tops on covered faces, a search twice as long from another seed found one lower by over 0.1 eV for 29 (18%), by 1.12 eV at most, and only a higher one for 25. It found one for 1 of the 2 that had none.", "In 14 random cases with no spin in the narrower cells, VASP's r²SCAN+rVV10 gave the saddles' heights over their two ends within 0.008 eV of this program's on average (1.0% of their mean size), and 0.04 eV at worst."], "search": "The learned potential PET-MAD relaxed 72 starts, and then 32 changes to the lowest. Some were set aside, as it bonded to a spectator (1 start). Another learned potential relaxed the lowest again. DFT relaxed 5 of the proposed structures.", "reaction": "2 H2O(g) + CH4(g) → HCOO* + 3.5 H2(g)", "its_energy_eV": {"covered": {"rev-vdW-DF2": -0.11, "r²SCAN+rVV10": -0.09, "optB88-vdW": -0.24, "RPBE": 1.16, "range": "1.40 eV, 350% of their mean size (0.15 eV without RPBE)", "signs": "differ, but only by RPBE's"}, "clean": {"rev-vdW-DF2": -0.16, "r²SCAN+rVV10": -0.11, "optB88-vdW": -0.26, "RPBE": 0.98}}, "rise_from_the_clean_face_eV": {"rev-vdW-DF2": 0.05, "r²SCAN+rVV10": 0.02, "optB88-vdW": 0.02, "RPBE": 0.18, "range": "0.16 eV, of values near zero (0.03 eV without RPBE)", "signs": "too near zero to tell"}, "in_rev-vdW-DF2": {"bonded": "O to 2 Mo (×2); C to 2 Mo", "bonded_on_the_clean_face": "O to 2 Mo (×2); C to 2 Mo", "bonds_to_the_slab_Å": {"O1–Mo(s)": [2.16, 2.22], "C2–Mo(s)": [2.29, 2.44], "O4–Mo(s)": [2.13, 2.31]}, "own_bonds_Å": {"O1–C2": 1.38, "C2–H3": 1.1, "C2–O4": 1.38}, "bader_charge_e": -1.38, "bader_charges_e": {"O1": -1.11, "C2": 0.8, "H3": 0.04, "O4": -1.11}, "work_function_eV": {"the_layer_alone": 3.64, "with_it": 3.64}, "wavenumbers_cm-1": "169 185 233 344 380 491 589 846 1051 1067 1285 2953", "to_the_nearest_spectators_Å": ["O4–H(l) 2.10", "H3–H(l) 2.20", "O1–H(l) 2.49"], "structure_Å": "O1 0.00 0.00 1.62; C2 -1.14 -0.75 1.77; H3 -1.12 -1.38 2.67; O4 -2.35 -0.09 1.61; Mo(s) 0.38 -1.33 -0.04; Mo(s) -0.50 1.28 -0.13; Mo(s) -2.33 -1.38 -0.09; Mo(s) -3.26 1.24 -0.05; H(l) -4.26 0.29 2.38; H(l) -2.94 -2.59 2.39; H(l) -0.09 2.38 2.36"}, "run_times": ["a search for a fragment's layers with the learned potential PET-MAD (128 atoms): 2,305 s on 16 vCPUs (AMD EPYC).", "anneals by molecular dynamics, and relaxations with a learned potential, and not DFT (88 atoms): 115 s on one shared H100.", "relaxations with a learned potential, and not DFT, 2 runs (88 to 92 atoms): 1 to 3 s each on one shared H100.", "rev-vdW-DF2 relaxation of a slab in our DFT code, 9 runs (88 to 92 atoms): 64 to 285 s each on 16 vCPUs (AMD EPYC, Intel Xeon).", "rev-vdW-DF2 single point on a slab in our DFT code, with a search for lower electronic states, 4 runs (88 to 92 atoms): 32 to 316 s each on 16 vCPUs (AMD EPYC).", "a search for a fragment's poses with the learned potential PET-MAD (68 atoms): 319 s on 16 vCPUs (AMD EPYC).", "a search for a fragment's poses among spectators with the learned potential PET-MAD (92 atoms): 999 s on 16 vCPUs (Intel Xeon).", "r²SCAN+rVV10 single point on a slab in our DFT code, with a search for lower electronic states, 2 runs (88 to 92 atoms): 117 to 346 s each on 16 vCPUs (AMD EPYC, Intel Xeon).", "optB88-vdW single point on a slab in our DFT code, with a search for lower electronic states, 2 runs (88 to 92 atoms): 44 to 52 s each on 16 vCPUs (AMD EPYC).", "RPBE single point on a slab in our DFT code, with a search for lower electronic states, 2 runs (88 to 92 atoms): 41 to 68 s each on 16 vCPUs (AMD EPYC, Intel Xeon).", "rev-vdW-DF2 force constants of an adsorbate by finite differences in our DFT code (92 atoms): 292 s on 16 vCPUs (AMD EPYC)."]}